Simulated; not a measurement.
{"formula": "YSc4Mg15", "space_group": "P4/mmm", "property": "Bader charges", "method": {"name": "r²SCAN, with Bader's analysis of the density", "program": "our DFT code", "known_error": "In our tests on over 100 crystals, our DFT code's and VASP's mean charges of an element differed by 0.01 e in the median, and by about 0.3 e at most, in perchlorates, where our DFT code's match a calculation with all the electrons."}, "notes": ["Sites are numbered by element in the order of the structure's list, and are given only where an element's atoms differ by 0.05 e or more.", "A Bader charge is not an oxidation state: in a salt it's usually smaller, and in an alloy it also counts how the atoms share the space.", "Our own script averages the atoms' charges, and gives any maximum of the density on a bond between two like atoms of a non-metal or metalloid to those atoms.", "Electrons between the atoms, as in an electride, count as an atom's unless the density has a maximum there."], "caution": "The crystal's structure or ground state is in some doubt; see the notes after the results.", "structure": {"cell": {"a": 4.582, "c": 22.285}, "sites": [["Y", "1a", 0, 0, 0], ["Sc", "2g", 0, 0, 0.2054], ["Sc", "2g", 0, 0, 0.4022], ["Mg", "1c", 0.5, 0.5, 0], ["Mg", "2e", 0, 0.5, 0.5], ["Mg", "2h", 0.5, 0.5, 0.2056], ["Mg", "2h", 0.5, 0.5, 0.4019], ["Mg", "4i", 0, 0.5, 0.1061], ["Mg", "4i", 0, 0.5, 0.3038]], "relaxed_in": "r²SCAN", "starting_structure": "a calculated one from the Alexandria database"}, "values": {"mean_charges_e": {"Y": 0.95, "Sc": 0.88, "Mg": -0.3}, "charges_of_unlike_sites_e": {"Mg1": -0.32, "Mg2": -0.27, "Mg3": -0.33, "Mg4": -0.36, "Mg5": -0.26, "Mg6": -0.3}, "mean_basin_volumes_Å3": {"Y": 23.0, "Sc": 18.7, "Mg": 24.7}}, "ground_state": {"method": "r²SCAN", "program": "our DFT code", "energy_above_hull_meV_per_atom": 8, "magnetic_order": "antiferromagnetic"}, "notes_on_the_results": {"notes": ["The remaining notes are on the crystal's structure and ground state.", "Only some starts reach its moments, and DFT often gives such a metal moments that the real one lacks, so this one's may not be real."]}, "run_times": {"this_property": ["Our DFT code, r²SCAN single point with Bader charges (40 atoms, 256 k-points, spin-polarised): 3.9 min on 16 vCPUs (AMD EPYC)."]}}